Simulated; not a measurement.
{"formula": "Ag2V4O11", "space_group": "C2/m", "property": "Seebeck coefficient against doping and temperature", "of": {"carriers": "electrons"}, "method": {"name": "Boltzmann equation at a constant relaxation time, on r²SCAN's bands with spin–orbit coupling", "program": "The DFT code and BoltzTraP2 26.3.1", "known_error": "In our tests on 18 doped crystals with gaps under 1 eV in r²SCAN, it missed 76 measured coefficients by 24 μV/K in the median, and nine in ten by under 100."}, "notes": ["BoltzTraP2 interpolated the bands from 214 k-points that symmetry leaves distinct, and misses further points near the edges by about 1 meV.", "Each mass is that of one parabolic band with as many electrons and the same conductivity or Seebeck coefficient. Those are of the electrons alone, and count the undoped crystal's own among them.", "While one sign of carrier conducts, the coefficient depends on how the relaxation time changes with energy, and not on its length. The second set of values has scattering in proportion to the density of states, which in doped crystals missed measurements by more, nearly always falling short, and sometimes had the wrong sign.", "The highest power factor is sought among the dopings of 10¹⁷ to 10²¹ per cm³ that give the coefficient the carriers' own sign, and leave the Fermi level within 0.5 eV of the gap.", "Doping only moves the Fermi level in the static crystal's bands, which is crude at 10²¹ per cm³. Phonon drag and polarons are left out, and whether the crystal can be so doped or so heated isn't calculated.", "The remaining notes are on the crystal's structure and ground state.", "r²SCAN puts Cu's and Ag's filled d levels too high, so such a compound's gap is typically 0.8 to 1.5 eV too narrow, and can close."], "caution": "Some of these results are doubtful; see the notes after them.", "structure": {"cell": {"a": 15.271, "b": 3.542, "c": 9.449, "beta": 127.24}, "sites": [["Ag", "4i", 0.1172, 0, 0.7261], ["V", "4i", 0.1461, 0, 0.15], ["V", "4i", 0.3663, 0, 0.5776], ["O", "2a", 0, 0, 0], ["O", "4i", 0.1652, 0, 0.4092], ["O", "4i", 0.1782, 0, 0.0172], ["O", "4i", 0.3187, 0, 0.3584], ["O", "4i", 0.3465, 0, 0.7819], ["O", "4i", 0.5005, 0, 0.3119]], "relaxed_in": "r²SCAN", "starting_structure": "a measured one from the Crystallography Open Database"}, "values": {"net_doping_per_cm3": [1e+18, 1e+19, 1e+20, 1e+21], "seebeck_coefficient_microvolt_per_K": {"300 K": [-639, -441, -246, -66], "600 K": [-621, -499, -302, -102], "900 K": [-306, -399, -324, -123]}, "seebeck_coefficient_with_scattering_by_density_of_states_microvolt_per_K": {"300 K": [-609, -412, -223, -92], "600 K": [-674, -510, -315, -133], "900 K": [-479, -487, -350, -152]}, "seebeck_coefficient_by_axis_microvolt_per_K": {"best conducting": {"300 K": [-646, -448, -252, -71], "600 K": [-650, -505, -308, -106], "900 K": [-377, -434, -329, -126]}, "second": {"300 K": [-595, -396, -196, 39], "600 K": [-559, -426, -224, 16], "900 K": [460, -159, -237, -2]}, "third": {"300 K": [-577, -379, -182, 32], "600 K": [425, -377, -220, 15], "900 K": [-298, 288, -106, -2]}}, "conductivity_over_relaxation_time_1e18_per_ohm_m_s": {"300 K": [0.015, 0.15, 1.5, 12], "600 K": [0.015, 0.13, 1.3, 12], "900 K": [0.13, 0.19, 1.2, 11]}, "conductivity_over_relaxation_time_by_axis_1e18_per_ohm_m_s": {"best conducting": {"300 K": [0.039, 0.39, 3.9, 35], "600 K": [0.042, 0.36, 3.6, 34], "900 K": [0.34, 0.52, 3.4, 32]}, "second": {"300 K": [0.0051, 0.051, 0.47, 1.5], "600 K": [0.0032, 0.028, 0.26, 1.1], "900 K": [0.032, 0.029, 0.17, 0.78]}, "third": {"300 K": [0.00053, 0.0052, 0.045, 0.14], "600 K": [0.00097, 0.0027, 0.024, 0.096], "900 K": [0.014, 0.016, 0.017, 0.07]}}, "undoped_seebeck_coefficient_microvolt_per_K": {"600 K": -312, "900 K": -287}, "undoped_seebeck_coefficient_with_scattering_by_density_of_states_microvolt_per_K": {"600 K": -581, "900 K": -474}, "undoped_seebeck_coefficient_by_axis_microvolt_per_K": {"best conducting": {"600 K": -449, "900 K": -364}, "second": {"600 K": 668, "900 K": 481}, "third": {"600 K": -545, "900 K": -316}}, "undoped_conductivity_over_relaxation_time_1e18_per_ohm_m_s": {"600 K": 0.0067, "900 K": 0.12}, "undoped_conductivity_over_relaxation_time_by_axis_1e18_per_ohm_m_s": {"best conducting": {"600 K": 0.017, "900 K": 0.33}, "second": {"600 K": 0.0025, "900 K": 0.033}, "third": {"600 K": 0.00094, "900 K": 0.013}}, "undoped_carriers_of_each_sign_per_cm3": {"600 K": 3.6e+17, "900 K": 8.1e+18}, "fermi_level_above_the_conduction_band_bottom_eV": {"300 K": [-0.13, -0.07, -0.01, 0.1], "600 K": [-0.31, -0.19, -0.07, 0.1], "900 K": [-0.34, -0.3, -0.14, 0.09]}, "conductivity_mass_in_electron_masses": {"300 K": [1.9, 1.9, 1.9, 2.3], "600 K": [2.2, 2.2, 2.2, 2.4], "900 K": [2.3, 2.3, 2.4, 2.6]}, "seebeck_mass_in_electron_masses": {"300 K": [3.1, 3.1, 3.0, 2.3], "600 K": [2.4, 2.4, 2.4, 1.9], "900 K": [2.0, 2.0, 1.9, 1.6]}, "highest_power_factor_over_relaxation_time_1e10_W_per_m_K2_s": {"300 K": 10, "600 K": 16, "900 K": 20}, "doping_at_that_power_factor_per_cm3": {"300 K": 3e+20, "600 K": 4e+20, "900 K": 5e+20}, "seebeck_coefficient_at_that_power_factor_microvolt_per_K": {"300 K": -170, "600 K": -182, "900 K": -185}, "gap_of_these_bands_eV": 0.79}, "ground_state": {"method": "r²SCAN", "program": "dft", "energy_above_hull_meV_per_atom": 4, "magnetic_order": "none"}, "notes_on_the_results": {"notes": ["The undoped crystal's own electrons and holes change the coefficient by 10 μV/K or more up to 10¹⁸ per cm³ at 600 K and up to 10¹⁹ at 900 K, and the second set's often at heavier doping and lower temperature too. Those values hang on the gap, and on giving electrons and holes the same relaxation time. r²SCAN usually makes a gap too narrow. HSE06 gives these bands a gap of 1.87 eV.", "The bands have a gap of 0.79 eV, against a gap of 0.82 eV without spin–orbit coupling.", "Within 0.3 eV of their bottom, the conduction bands have minima at the zone-boundary point k = (0, 0, 0.5) (one valley). Here k is in the reciprocal axes of the conventional cell. Valleys with a barrier of under 15 meV between them count as one.", "The undoped values hang on the gap, and the coefficient above all on the assumption that electrons and holes have the same relaxation time. At 300 K the gap is too wide for the sums to give them.", "The values without an axis are for grains of all orientations side by side. In so low a symmetry the axes are the conductivity's principal ones, which are found anew at each doping and temperature. It can conduct under 5% as well along the second and along the third as it does at best, so the coefficient there is of little use, and a few carriers of the other sign can set it."]}, "run_times": {"this_property": ["r²SCAN+SOC single point with band energies, 2 runs (17 atoms, 96 k-points): 25 s (bands at 60 k-points) and 51 s (bands at 194 k-points) on 16 vCPUs (AMD EPYC).", "BoltzTraP2, band interpolation and Boltzmann transport (17 atoms, 10 bands, 214 irreducible k-points): 3 s on 4 vCPUs (AMD EPYC).", "BoltzTraP2, band interpolation and search for valleys (17 atoms, 10 bands, 214 irreducible k-points): 2 s on 4 vCPUs (AMD EPYC).", "Together these used 21 vCPU-minutes."]}}